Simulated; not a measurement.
{"formula": "C10H7Br2NO2", "space_group": "P-1", "property": "Bader charges", "method": {"name": "r²SCAN+rVV10, with Bader's analysis of the density", "program": "our DFT code", "known_error": "In our tests on over 100 crystals, our DFT code's and VASP's mean charges of an element differed by 0.01 e in the median, and by about 0.3 e at most, in perchlorates, where our DFT code's match a calculation with all the electrons."}, "notes": ["Sites are numbered by element in the order of the structure's list, and are given only where an element's atoms differ by 0.05 e or more.", "A Bader charge is not an oxidation state: in a salt it's usually smaller, and in an alloy it also counts how the atoms share the space.", "Our own script averages the atoms' charges, and gives any maximum of the density on a bond between two like atoms of a non-metal or metalloid to those atoms.", "The remaining notes are on the crystal's structure and ground state.", "In a crystal of molecules, the gap in r²SCAN+rVV10 was typically 35 to 45% narrower than by G₀W₀ in our tests."], "values": {"mean_charges_e": {"C": 0.29, "H": 0.14, "O": -1.21, "N": -1.35, "Br": -0.07}, "charges_of_unlike_sites_e": {"C1": 0.42, "C2": 0.05, "C3": 0.03, "C4": 0.47, "C5": -0.07, "C6": 0.0, "C7": 1.61, "C8": 0.42, "C9": -0.07, "C10": 0.05, "H1": 0.1, "H2": 0.12, "H3": 0.07, "H4": 0.53, "H5": 0.05, "H6": 0.06, "H7": 0.08, "O1": -1.16, "O2": -1.26}, "mean_basin_volumes_Å3": {"C": 9.2, "H": 6.2, "O": 16.0, "N": 14.2, "Br": 34.1}}, "structure": {"cell": {"a": 7.059, "b": 7.234, "c": 10.875, "alpha": 89.67, "beta": 98.34, "gamma": 112.78}, "sites": [["C", "2i", 0.0472, 0.242, 0.4842], ["C", "2i", 0.0594, 0.1883, 0.3642], ["C", "2i", 0.0899, 0.6891, 0.3525], ["C", "2i", 0.1136, 0.3329, 0.6864], ["C", "2i", 0.1154, 0.852, 0.7247], ["C", "2i", 0.1354, 0.7476, 0.4827], ["C", "2i", 0.2278, 0.6512, 0.2797], ["C", "2i", 0.2812, 0.5698, 0.0823], ["C", "2i", 0.2964, 0.8386, 0.6944], ["C", "2i", 0.309, 0.7889, 0.5739], ["H", "2i", 0.198, 0.1773, 0.3394], ["H", "2i", 0.2065, 0.3765, 0.7774], ["H", "2i", 0.189, 0.5272, 0.9902], ["H", "2i", 0.3421, 0.2975, 0.5986], ["H", "2i", 0.3278, 0.45, 0.1177], ["H", "2i", 0.4182, 0.7077, 0.0804], ["H", "2i", 0.4493, 0.7793, 0.5517], ["O", "2i", 0.1469, 0.6037, 0.1592], ["O", "2i", 0.4014, 0.6591, 0.3221], ["N", "2i", 0.1945, 0.2924, 0.5896], ["Br", "2i", 0.1042, 0.9287, 0.889], ["Br", "2i", 0.4697, 0.1185, 0.1822]], "relaxed_in": "r²SCAN+rVV10", "starting_structure": "a measured one from the Crystallography Open Database"}, "ground_state": {"method": "r²SCAN+rVV10", "program": "our DFT code", "energy_above_hull_meV_per_atom": 273, "magnetic_order": "none"}, "run_times": {"this_property": ["Our DFT code, r²SCAN+rVV10 single point with Bader charges (44 atoms, 80 k-points): 29 s on 16 vCPUs (AMD EPYC)."]}}